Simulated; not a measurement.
{"film": "ZrAl3", "face": "D0₂₃-ZrAl₃(110)", "precursor": "ZrCpCl3", "co_reactants": ["Al(CH3)3", "H2"], "abbreviations": {"CpH": "cyclopentadiene, C5H6", "Cp": "cyclopentadienyl, C5H5"}, "about": "A calculated cycle of thermal atomic layer deposition (ALD), in growth on one face of the film itself, so it says nothing of nucleation on another material. Its values are calculated, and use a measurement only where they say so. The precursor and the process may never have been tried, and volatility wasn't calculated. * marks an adsorbed species, (g) a gas and (s) a solid. Formulas show which atoms are joined, and no multiple bonds.", "caveat": "In rev-vdW-DF2's tests of this slab with Cl, CO and an adatom, a finer k-mesh than the energies' moved an energy of adsorption by up to 0.03 eV (1.9%), a wider cell (where the site was the same) by 0.01 eV (0.7%), and more held layers by 0.05 eV (3.6%), where the percentages are of those energies' mean size. The film is taken to be this form of the crystal, though it may grow in another, or be amorphous.", "series": ["Thermal ALD on D0₂₃-ZrAl₃(110) with Al(CH3)3 and then H2, in which the metal's precursor changes", "Thermal ALD on D0₂₃-ZrAl₃(110) from ZrCpCl3, in which the co-reactant changes", "Thermal ALD from ZrCpCl3 and Al(CH3)3 and then H2, in which the film or its face changes"], "conditions": "ZrCpCl3 at 10 Pa for 2 s, then Al(CH3)3 at 100 Pa for 10 s, then H2 at 100 Pa for 10 s, each followed by 5 s in vacuum. Single Al(CH3)3 units are in equilibrium with larger molecules, which are taken to land as such units with no barrier.", "method": {"slab": "The slab was cut from the crystal at rev-vdW-DF2's lattice (a = 4.007, c = 17.296 Å), and is 8.6 Å thick, with its lowest 57% of atoms held and Al outermost. In rev-vdW-DF2 it had the lowest surface energy of 26 endings of 5 low-index faces that aren't polar, each in its smallest cell, at chemical potentials midway between those of the film's equilibria with its two neighbouring solids.", "dft": "Plane-wave PAW DFT in our DFT code. Each adsorbed fragment and each step was calculated alone on a slab about 11 to 14 Å wide. Learned potentials proposed poses and paths, and rev-vdW-DF2 gave the structures and the adsorbates' harmonic vibrations. r²SCAN+rVV10, optB88-vdW and RPBE are single points on those. optB88-vdW is close kin to rev-vdW-DF2, so their agreement shows little. RPBE has no dispersion, and can leave a molecule unbound on those structures, which acts as a false barrier to its landing, so its kinetics means little for bulky precursors.", "network": "The steps were listed by rule: the loss of each ligand, the scissions of small fragments, chosen transfers of H and of ligands, and the ways to volatile products. A step outside that list may be faster. A metal complex or silane that any of our cycles doses is taken only in the pose in which it lands, even where a step makes it on the face. Some have a form that is lower by 0.2 to about 2 eV, so such a step can be far too slow. A larger ligand breaks down only by the one or two routes that a rough search with the learned potential PET-MAD found easiest, and takes H in one order. That choice matters: for one Ru precursor, adding other cycles' carbon fragments cut the growth 7 to 600 times, and the precursor's own deposition thousands of times. The co-reactant by itself runs on all this cycle's steps, which depend on the precursor's ligands, so its own deposit, and whether growth counts as self-limited, can differ greatly between cycles on one face.", "rates": "Harmonic transition-state theory, on the adsorbates' own modes less a saddle's lowest, with those under 50 cm⁻¹ raised to that, and ideal gases with their full entropy. There's no tunnelling, and equivalent paths count once. Diffusion and a molecule's landing in its adsorbed state are assumed to have no barrier. An atom joins or leaves a solid, with no barrier, as a bare adatom. On a flat face a lone one usually lies well above the solid, so the last ligand may leave more easily at a real step or island. A metal atom can also do so with one of the face's O, as at a kink, and in a further run with one halogen. Either can give etching, which may or may not be real. Where DFT's layers of a compound film's own elements, or of Al or Zn, gather into islands, atoms also pass straight between those and the solids, which can speed etching as well as growth, though a step's values are a lone adatom's. Other atoms first have to leave theirs.", "simulation": "Our own mean-field rate equations, with 15 sites a nm² and nothing fitted to measurements, ran from the clean face for up to 100 cycles. Residues can go on building up for thousands, so even a growth that isn't marked as still changing may later fall, or stop. By-products never return, one with a metal, Si or B but no C or H leaves no faster than its vapour pressure in that functional allows (where it isn't also a reactant, and the calculated solids and 100 Pa of O2 can make it up; RPBE's is often many powers of ten above the others', and can give false etching), and the face keeps its structure. In a cycle, residues stay on top and block the face, and a solid that their chemical potentials favour is only noted. The precursor was also run by itself, on the steps that all its cycles on this face share, and once more with its metal's carbides, nitrides, oxides and phosphides free to grow and one atomic layer of the film within reach. Any carbon of its own can also become graphite, with no barrier, in a third such run, and in no other. In those three its own O, and its N except on a nitride, are crowded as its other fragments are. No other solid has a surface of its own, so the model can miss the growth of an oxide that ends a real window. The cycles ended sooner only where they repeated exactly, or were very slow to integrate. Any others are marked as still changing if their deposit varied by over 5% plus 0.005 atoms a nm² in the last 30, unless they swing. A swing's mean can depend on the time steps. The metal and each calculated compound of the film's two elements can grow, with no barrier to nucleation or to mixing, though a bare metal atom reaches a compound only through its pure solid, and one atomic layer of the earlier film can react in each cycle, or in the whole of a reactant's run by itself. Many windows rest on that depth. Bare foreign adatoms that are under 1e-20 a site name no solid, unless the face also holds islands of them, or bare carbon chains.", "crowding": "A fragment's binding weakens as in DFT's layers of it, or of one with the same two or more atoms other than H, and steeply beyond the densest, which a small cell can make too sharp for a large ligand. Any other, and NH3, is raised by the layer's spreading pressure times its van der Waals footprint, and if it's volatile by at most its binding. Any attraction in DFT's layers is left out, unless single atoms gather into islands. A gas with a calculated vapour pressure counts as volatile above 1e-4 Pa, a sharp switch that can itself start or stop the growth. Only this cycle's own layers lend their curves, so another cycle on this face may crowd the same fragment differently. A molecule that may lie on top of the layer takes almost no room, so one that evaporates slowly can pile up past a layer. A metal complex's saddle is raised as its reactants are, and any other by the mean of its two sides. There are no hydrogen bonds between unlike species, so NH3 and H2O are hindered too much. In 5678 of our rev-vdW-DF2 calculations of a fragment or a saddle in a layer of another, made after this rule was chosen, the mean rise was 0.52 eV, and 0.80 eV by this rule, whose mean error was 0.50 eV (77% of the rises' mean size). 40% of those layers were of O, CO, Cl or F, and 75% on pure metals. A full layer can jam, since a step's products need their whole size in it, which can give a false lack of growth. Growth can be very sensitive to those sizes: making one residue 7% smaller cut one cycle's a hundredfold, and giving fragments that differ only in H their own sizes, in place of one, moved some onsets by over 200 K, in several functionals alike. The model also assumes that H crowds only H, that bare metal atoms crowd only each other, that a co-reactant's own O, N, halogen, Si, B, Al or Zn species crowd only each other (but for O beside a halide or oxide precursor), and that all the rest crowd each other. In DFT's layers those groups do crowd each other. The assumption stands in for a real layer's defects and for reactions on top of it, so the groups' amounts can add up to more than a real face holds. One further run has a single group. Where a layer was calculated in two cells, and its lone fragment binds more strongly in the wider one than in the narrower, that gain is left out, as is any smaller repulsion."}, "checks_against_measurements": ["This model missed our pass mark against published processes (70% of each outcome right, and temperatures within 50 K, better than guessing their median and 75% in order). So did an earlier version, whose cases guided its changes. It ran at its own doses, on flat faces, and is fitted to no case, but wasn't built blind to any. Growth counted, self-limited or not, at any temperature that the paper tried, unless one foreign solid stayed favoured. The figures are rev-vdW-DF2's. Its new cases are too few for a pass. Of 6 processes that grew the metal, it grew it in 3, but all of those are just old cases with one more dose. In 6 that grew an oxide or a nitride, it grew no metal, but nothing else either. For 7 precursors, its temperatures of decomposition were a mean 219 K from the published ones (42% of the absolute temperature; +162 K with its sign), or 120 K (23%; +40 K) if their carbon can become graphite, against 85 K for guessing their median. Many of the published ones are only upper bounds, and one is disputed. On the old cases, which are no test of the changes, it grew the metal in 19 of the 24 that did (RPBE in 4, and rev-vdW-DF2 in 2 if every adsorbate crowds every other), and wrongly in 3 of the 11 that didn't. It was off by 78 K (16%; +58 K) in 18 lowest reported temperatures of growth, against 47 K for guessing, and by 267 K (50%; +255 K) in 8 of decomposition, or 126 K (24%; +37 K) with graphite, against 86 K. Temperatures outside 50 to 650 °C count as those ends, and without graphite 9 of the 15 precursors didn't decompose below 650 °C. Most of the processes that grew the metal burn the ligands of Ru, Rh or Ir, and none confirms the model's growth from a chloride, or of a silicide or an aluminide.", "The model also missed our pass mark on published processes for Co, Cu, Ni, Pt, W and four nitrides, with no silicide or aluminide among them. They were listed beforehand, but the model was then changed after runs on closely related cycles, and a few weren't calculated. In rev-vdW-DF2 it grew the metal in 13 of 15 that did (7 if every adsorbate crowds every other, and 4 in RPBE), though two of those were only a Cu precursor's own decomposition. The count stayed at 13 until more of nitrogen's steps were added, which made it 14, but that came after these results had been seen, so the gain is no test. It grew the metal in just 2 of 12 more that had been set aside as poorer tests. It grew a conducting nitride in 2 of 10 that did, and only from 450 °C. Of 28 that gave an oxide, another nitride or nothing, it wrongly grew the conductor in 11 (4 with that crowding), and nothing in 14. With O₂ or O₃ as the only co-reactant, all 12 processes of Co, Cu, Ni and W really gave oxides, but it gave the metal in 7. It was off by a mean 122 K (23% of the absolute temperature; +89 K with its sign) in 11 lowest reported temperatures of growth, most of all on the nitrides, against 79 K for guessing their median. In 11 temperatures of decomposition, many only bounds and none on Cu or Ni, it was off by 264 K (51%; +264 K), or 135 K (26%; +84 K) with graphite, against 66 K. Those figures count as 650 °C the 2 that didn't grow below that, and the 7 that didn't decompose (1 with graphite).", "Against the tabulated enthalpies of 26 whole reactions of 12 precursors (halides, carbonyls and RuO₄), for each molecule of precursor, the mean absolute error was 1.57 eV (47% of the mean size) in rev-vdW-DF2, 1.59 (47%) in r²SCAN+rVV10, 1.94 (57%) in optB88-vdW and 1.76 (52%) in RPBE. Every one was too far uphill in every method, so the methods' spread doesn't show this error. VASP repeated three of them in all but RPBE, and was a further 0.05 to 0.36 eV uphill (2% to 13% of the error). In rev-vdW-DF2, 93 differences between them of over 0.3 eV (5.1 on average) were 15% off, and 95% had the right sign. So rev-vdW-DF2 missed our pass mark (0.5 eV and 15%). For 3 that burn two precursors' ligands, the mean absolute error was 5.53 eV (8.9% of the mean size) in rev-vdW-DF2, 4.46 (7.1%) in r²SCAN+rVV10, 5.67 (9.1%) in optB88-vdW and 4.88 (7.8%) in RPBE. So rev-vdW-DF2 missed our pass mark (the same).", "Against 15 barriers of small molecules on Ru, Rh, Ir and NiAl, derived from measurements (three are those of functionals that match molecular beams, one of them RPBE), the mean absolute error was 0.41 eV (46% of the mean size) in rev-vdW-DF2, 0.50 (55%) in r²SCAN+rVV10, 0.35 (39%) in optB88-vdW and 0.16 (18%) in RPBE. On average rev-vdW-DF2 put the 7 from the gas 0.56 eV (77%) too low, the 5 splittings on the surface 0.29 eV (31%) too low and the 3 recombinations 0.28 eV (22%) too high. In rev-vdW-DF2, 29 differences between them of over 0.2 eV (0.87 on average) were 58% off, and 86% had the right sign. So rev-vdW-DF2 missed our pass mark (0.2 eV and 25%, with differences under 50% off and 85% right in sign). RPBE met it. Trends between faces are barely tested. No measured case had a halogen, a precursor or a large ligand, or was on Mo or a silicide.", "Against 9 binding energies of H, O and small molecules on Ru, Rh and Ir, derived from measurements, the mean absolute error was 0.33 eV (29% of the mean size) in rev-vdW-DF2, 0.49 (43%) in r²SCAN+rVV10, 0.33 (29%) in optB88-vdW and 0.29 (25%) in RPBE. In rev-vdW-DF2, all of them were too strong. RPBE's error is mostly that of NH₃ and two alkanes, which it binds too weakly or not at all. In rev-vdW-DF2, 7 differences between them of over 0.2 eV (0.61 on average) were 25% off, and 100% had the right sign. So rev-vdW-DF2 missed our pass mark (0.2 eV and 25%, with differences under 50% off and 85% right in sign). Trends between faces are barely tested. No measured case had a halogen, a precursor or a large ligand, or was on Mo or a compound."], "this_network": {"fragments": 75, "steps": {"with a saddle": 105, "with no saddle on their lowest proposed path": 3, "with an estimated top": 6, "dropped, since a fragment of theirs falls apart by itself": 1}, "layers": 13}, "how_steps_are_given": "Each functional's list is the reaction energy and the barrier (electronic, in eV), and log10 of the rate constant per second at 200, 300 and 400 °C. All are for the bare face, and count from reactants that lie apart, so crowding changes them. A rate is the constant times each reactant's coverage, and a landing's is for one site at its dose's pressure. The bonds and the prefactor are rev-vdW-DF2's, and the prefactor goes with the electronic barrier at 300 °C. The lists of fastest steps rank only scissions, chosen transfers and desorption, and not additions or most other reverse steps, which may be faster.", "cycle": {"simulation": "rev-vdW-DF2's at 400 °C", "outcome": "no growth of ZrAl3, with solid C favoured; the co-reactant by itself, from the clean face, goes on depositing its own metal", "route": "A closed route for one unit of film, which doesn't run at any useful rate. It's pieced together from the commonest steps in any of that simulation's cycles, with a preference for taking up a co-reactant and for ordinary by-products. On balance this route takes up no H2. It builds more of a large ligand than it takes up, by running that ligand's breakdown backwards. That is unlikely to be real, as the listed steps can make few other large molecules.", "net": {"reaction": "ZrCpCl3(g) + 35/2 Al(CH3)3(g) → ZrAl3(s) + 23/2 AlCp(g) + 3 AlCl(g) + 105/2 H2(g)", "electronic energy, and free energy at 200, 300 and 400 °C with each gas at 1 bar, in eV": {"rev-vdW-DF2": [40.94, 11.01, 6.49, 1.92], "r²SCAN+rVV10": [50.32, 20.39, 15.88, 11.3], "optB88-vdW": [42.35, 12.42, 7.91, 3.33], "RPBE": [44.11, 14.18, 9.67, 5.09]}, "agreement": "The functionals agree on the sign at 300 °C, where they differ by up to 9.39 eV, or 94% of its mean size."}, "doses": [{"dose": "ZrCpCl3", "sum": "ZrCpCl3(g) + 3 Al* → Zr(cyclo[CCHCHCHCH])* + 3 AlCl(g) + 1/2 H2(g)", "steps": [{"step": "ZrCpCl3(g) → ZrCpCl3*", "rev-vdW-DF2": [-1.64, 0.0, 3.7, 3.7, 3.6], "r²SCAN+rVV10": [-1.73, 0.0, 3.7, 3.7, 3.6], "optB88-vdW": [-1.66, 0.0, 3.7, 3.7, 3.6], "RPBE": [-0.15, 0.0, -0.9, -0.9, -0.9]}, {"step": "ZrCpCl3* → ZrCpCl2* + Cl*", "rev-vdW-DF2": [-0.51, 0.1, 11.6, 11.8, 11.9], "r²SCAN+rVV10": [-0.52, 0.12, 11.4, 11.6, 11.7], "optB88-vdW": [-0.47, 0.11, 11.5, 11.7, 11.9], "RPBE": [-0.65, 0.07, 11.9, 12.1, 12.2], "bonds_at_the_saddle": "Zr–Cl 3.22 Å", "log10_prefactor": 12.7}, {"step": "ZrCpCl2* → ZrCpCl* + Cl*", "rev-vdW-DF2": [-0.2, 0.39, 8.8, 9.5, 10.0], "r²SCAN+rVV10": [-0.21, 0.45, 8.1, 8.9, 9.5], "optB88-vdW": [-0.17, 0.39, 8.7, 9.4, 9.9], "RPBE": [-0.31, 0.36, 9.1, 9.8, 10.2], "bonds_at_the_saddle": "Zr–Cl 3.45 Å", "log10_prefactor": 12.9}, {"step": "ZrCpCl* → Zr(Cp)* + Cl*", "rev-vdW-DF2": [-0.09, 0.53, 7.4, 8.4, 9.1], "r²SCAN+rVV10": [-0.06, 0.61, 6.6, 7.7, 8.5], "optB88-vdW": [-0.09, 0.52, 7.5, 8.5, 9.2], "RPBE": [-0.23, 0.46, 8.2, 9.0, 9.6], "bonds_at_the_saddle": "Zr–Cl 3.46 Å", "log10_prefactor": 13.0}, {"step": "Zr(Cp)* → Zr(cyclo[CCHCHCHCH])* + H*", "rev-vdW-DF2": [0.56, 1.76, -4.6, -1.7, 0.4], "r²SCAN+rVV10": [0.59, 1.84, -5.6, -2.5, -0.3], "optB88-vdW": [0.58, 1.83, -5.4, -2.3, -0.1], "RPBE": [0.76, 1.98, -7.0, -3.6, -1.2], "bonds_at_the_saddle": "C–H 1.61 Å", "log10_prefactor": 13.8}, {"step": "Al* + Cl* → AlCl*", "times": "3", "rev-vdW-DF2": [0.34, 0.62, 6.2, 7.3, 8.1], "r²SCAN+rVV10": [0.29, 0.7, 5.2, 6.5, 7.5], "optB88-vdW": [0.33, 0.59, 6.4, 7.5, 8.3], "RPBE": [0.24, 0.61, 6.2, 7.4, 8.2], "bonds_at_the_saddle": "Al–Cl 2.81 Å", "log10_prefactor": 12.7}, {"step": "AlCl* → AlCl(g)", "times": "3", "rev-vdW-DF2": [1.86, 1.86, -3.5, -0.2, 2.0], "r²SCAN+rVV10": [2.34, 2.34, -8.6, -4.4, -1.5], "optB88-vdW": [1.77, 1.77, -2.5, 0.6, 2.8], "RPBE": [1.62, 1.62, -0.9, 1.9, 3.9], "log10_prefactor": 16.1}, {"step": "2 H* → H2*", "times": "1/2", "note": "Its top is the highest of several saddles.", "rev-vdW-DF2": [0.5, 1.0, 2.9, 4.7, 6.0], "r²SCAN+rVV10": [0.6, 1.1, 1.8, 3.8, 5.2], "optB88-vdW": [0.48, 1.07, 2.1, 4.1, 5.5], "RPBE": [0.38, 1.03, 2.6, 4.5, 5.8], "bonds_at_the_saddle": "H–H 1.08 Å", "log10_prefactor": 13.5}, {"step": "H2* → H2(g)", "times": "1/2", "rev-vdW-DF2": [0.06, 0.06, 11.4, 11.4, 11.3], "r²SCAN+rVV10": [0.05, 0.05, 11.5, 11.4, 11.4], "optB88-vdW": [0.07, 0.07, 11.3, 11.3, 11.2], "RPBE": [-0.01, 0.0, 12.1, 11.9, 11.8], "log10_prefactor": 11.9}]}, {"dose": "Al(CH3)3", "sum": "Zr(cyclo[CCHCHCHCH])* + 35/2 Al(CH3)3(g) → ZrAl3(s) + 29/2 Al* + 23/2 cyclo[CCCHCHCH]* + 127/2 H2(g)", "steps": [{"step": "Zr(cyclo[CCHCHCHCH])* → Zr* + cyclo[CCHCHCHCH]*", "rev-vdW-DF2": [1.69, 2.29, -10.9, -6.7, -3.7], "r²SCAN+rVV10": [1.77, 2.48, -12.9, -8.3, -5.1], "optB88-vdW": [1.63, 2.25, -10.5, -6.3, -3.4], "RPBE": [1.57, 2.3, -10.9, -6.7, -3.8], "bonds_at_the_saddle": "Zr–C 3.70 Å", "log10_prefactor": 13.5}, {"step": "Al(CH3)3(g) → Al(CH3)3*", "times": "35/2", "rev-vdW-DF2": [-1.23, 0.0, 5.0, 4.9, 4.9], "r²SCAN+rVV10": [-1.44, 0.0, 5.0, 4.9, 4.9], "optB88-vdW": [-1.17, 0.0, 5.0, 4.9, 4.9], "RPBE": [-0.35, 0.0, 2.8, 2.4, 2.1]}, {"step": "cyclo[CCHCHCHCH]* → cyclo[CCCHCHCH]* + H*", "rev-vdW-DF2": [-0.02, 0.97, 3.9, 5.4, 6.5], "r²SCAN+rVV10": [-0.03, 0.94, 4.2, 5.6, 6.7], "optB88-vdW": [0.04, 1.06, 2.9, 4.6, 5.8], "RPBE": [0.32, 1.26, 0.8, 2.8, 4.3], "bonds_at_the_saddle": "C–H 1.59 Å", "log10_prefactor": 14.0}, {"step": "Al(CH3)3* → Al(CH3)2* + CH3*, with no saddle by assumption", "times": "35/2", "note": "Many starts of Al(CH3)3* fell apart as they relaxed on the learned potential PET-MAD, so the simulation lets it split and rejoin with no saddle, beside any path that has one. DFT didn't test that.", "reaction_energy_eV": {"rev-vdW-DF2": 0.03, "r²SCAN+rVV10": 0.13, "optB88-vdW": 0.02, "RPBE": -0.11}}, {"step": "Al(CH3)2* → Al(CH3)* + CH3*", "times": "35/2", "rev-vdW-DF2": [-0.11, 0.01, 12.6, 12.7, 12.7], "r²SCAN+rVV10": [-0.11, 0.04, 12.3, 12.4, 12.4], "optB88-vdW": [-0.12, 0.0, 12.7, 12.7, 12.7], "RPBE": [-0.23, 0.0, 12.7, 12.7, 12.7], "bonds_at_the_saddle": "Al–C 2.52 Å", "log10_prefactor": 12.7}, {"step": "Al(CH3)* → Al* + CH3*", "times": "35/2", "rev-vdW-DF2": [0.13, 0.81, 3.8, 5.2, 6.2], "r²SCAN+rVV10": [0.23, 0.9, 2.8, 4.4, 5.5], "optB88-vdW": [0.11, 0.82, 3.6, 5.1, 6.1], "RPBE": [0.17, 0.91, 2.7, 4.3, 5.5], "bonds_at_the_saddle": "Al–C 2.36 Å", "log10_prefactor": 12.3}, {"step": "CH3* → CH2* + H*", "times": "105/2", "rev-vdW-DF2": [-0.19, 1.27, -0.1, 2.0, 3.5], "r²SCAN+rVV10": [-0.21, 1.28, -0.2, 1.9, 3.4], "optB88-vdW": [-0.19, 1.35, -0.9, 1.3, 2.9], "RPBE": [-0.04, 1.44, -1.8, 0.6, 2.3], "bonds_at_the_saddle": "C–H 1.62 Å", "log10_prefactor": 13.2}, {"step": "CH2* → CH* + H*", "times": "105/2", "rev-vdW-DF2": [0.4, 1.18, 2.0, 3.9, 5.3], "r²SCAN+rVV10": [0.32, 1.28, 0.9, 3.1, 4.6], "optB88-vdW": [0.4, 1.22, 1.6, 3.6, 5.0], "RPBE": [0.58, 1.36, 0.1, 2.4, 4.0], "bonds_at_the_saddle": "C–H 1.75 Å", "log10_prefactor": 14.3}, {"step": "CH* → C* + H*", "times": "42", "rev-vdW-DF2": [0.66, 1.62, -3.1, -0.2, 1.7], "r²SCAN+rVV10": [0.78, 1.88, -5.8, -2.5, -0.2], "optB88-vdW": [0.62, 1.62, -3.0, -0.2, 1.8], "RPBE": [0.76, 1.75, -4.4, -1.4, 0.8], "bonds_at_the_saddle": "C–H 1.59 Å", "log10_prefactor": 14.0}, {"step": "2 C* → C2*", "times": "21", "rev-vdW-DF2": [-0.29, 1.29, -0.5, 1.9, 3.5], "r²SCAN+rVV10": [-0.22, 1.49, -2.6, 0.1, 2.0], "optB88-vdW": [-0.17, 1.37, -1.3, 1.2, 2.9], "RPBE": [-0.49, 1.21, 0.4, 2.6, 4.1], "bonds_at_the_saddle": "C–C 2.37 Å", "log10_prefactor": 13.2}, {"step": "C2* + H* → CHC*", "times": "21/2", "rev-vdW-DF2": [-0.36, 0.54, 7.3, 8.3, 9.0], "r²SCAN+rVV10": [-0.37, 0.61, 6.6, 7.7, 8.5], "optB88-vdW": [-0.32, 0.54, 7.3, 8.3, 9.0], "RPBE": [-0.36, 0.56, 7.1, 8.2, 8.9], "bonds_at_the_saddle": "C–H 1.86 Å", "log10_prefactor": 13.1}, {"step": "CHC* + CH* → CHCHC*", "times": "21/2", "rev-vdW-DF2": [-0.54, 0.82, 3.9, 5.4, 6.5], "r²SCAN+rVV10": [-0.48, 0.86, 3.4, 5.1, 6.2], "optB88-vdW": [-0.48, 0.84, 3.6, 5.2, 6.3], "RPBE": [-0.64, 0.81, 3.9, 5.5, 6.5], "bonds_at_the_saddle": "C–C 2.09 Å", "log10_prefactor": 12.6}, {"step": "CHCHC* + C2* → CCHCHCC*", "times": "21/2", "rev-vdW-DF2": [-0.45, 1.0, 1.9, 3.8, 5.1], "r²SCAN+rVV10": [-0.57, 1.06, 1.3, 3.3, 4.7], "optB88-vdW": [-0.47, 1.03, 1.6, 3.5, 4.9], "RPBE": [-0.48, 1.1, 0.9, 2.9, 4.4], "bonds_at_the_saddle": "C–C 2.10 Å", "log10_prefactor": 12.6}, {"step": "CCHCHCC* + H* → CCHCHCHC*", "times": "21/2", "rev-vdW-DF2": [-0.2, 0.8, 4.2, 5.6, 6.7], "r²SCAN+rVV10": [-0.18, 0.96, 2.5, 4.3, 5.6], "optB88-vdW": [-0.2, 0.85, 3.7, 5.3, 6.4], "RPBE": [-0.32, 0.86, 3.6, 5.2, 6.3], "bonds_at_the_saddle": "C–H 1.52 Å", "log10_prefactor": 12.7}, {"step": "CCHCHCHC* → cyclo[CCCHCHCH]*", "times": "21/2", "rev-vdW-DF2": [-0.64, 0.34, 9.3, 10.0, 10.4], "r²SCAN+rVV10": [-0.59, 0.44, 8.2, 9.1, 9.6], "optB88-vdW": [-0.51, 0.4, 8.7, 9.4, 10.0], "RPBE": [-0.65, 0.3, 9.8, 10.3, 10.7], "bonds_at_the_saddle": "C–C 2.25 Å", "log10_prefactor": 13.0}, {"step": "2 H* → H2*", "times": "127/2", "values": "as above"}, {"step": "H2* → H2(g)", "times": "127/2", "values": "as above"}, {"step": "Zr* → Zr(s)", "reaction_energy_eV": {"rev-vdW-DF2": -0.55, "r²SCAN+rVV10": -0.43, "optB88-vdW": -0.56, "RPBE": -0.34}}, {"step": "1/2 Zr(s) + Al* → 1/2 ZrAl2(s)", "times": "2", "reaction_energy_eV": {"rev-vdW-DF2": -0.83, "r²SCAN+rVV10": -0.98, "optB88-vdW": -0.8, "RPBE": -0.8}}, {"step": "ZrAl2(s) + Al* → ZrAl3(s)", "reaction_energy_eV": {"rev-vdW-DF2": -0.38, "r²SCAN+rVV10": -0.33, "optB88-vdW": -0.37, "RPBE": -0.32}}]}, {"dose": "H2", "sum": "23/2 Al* + 23/2 cyclo[CCCHCHCH]* + 23/2 H2(g) → 23/2 AlCp(g)", "steps": [{"step": "H2(g) → H2*", "times": "23/2", "rev-vdW-DF2": [-0.06, 0.0, 5.8, 5.7, 5.7], "r²SCAN+rVV10": [-0.05, 0.0, 5.8, 5.7, 5.7], "optB88-vdW": [-0.07, 0.0, 5.8, 5.7, 5.7], "RPBE": [0.01, 0.01, 5.8, 5.7, 5.7]}, {"step": "H2* → 2 H*", "times": "23/2", "note": "Its top is the highest of several saddles.", "rev-vdW-DF2": [-0.5, 0.49, 5.4, 6.1, 6.6], "r²SCAN+rVV10": [-0.6, 0.51, 5.2, 6.0, 6.5], "optB88-vdW": [-0.48, 0.59, 4.4, 5.3, 5.9], "RPBE": [-0.38, 0.65, 3.7, 4.7, 5.4], "bonds_at_the_saddle": "H–H 1.08 Å", "log10_prefactor": 10.4}, {"step": "cyclo[CCCHCHCH]* + H* → cyclo[CCHCHCHCH]*", "times": "23/2", "rev-vdW-DF2": [0.02, 1.0, 2.6, 4.5, 5.8], "r²SCAN+rVV10": [0.03, 0.97, 2.9, 4.7, 6.0], "optB88-vdW": [-0.04, 1.03, 2.3, 4.2, 5.6], "RPBE": [-0.32, 0.94, 3.1, 4.9, 6.2], "bonds_at_the_saddle": "C–H 1.59 Å", "log10_prefactor": 13.2}, {"step": "cyclo[CCHCHCHCH]* + H* → (Cp)*", "times": "23/2", "rev-vdW-DF2": [-0.28, 0.95, 3.2, 4.9, 6.1], "r²SCAN+rVV10": [-0.3, 0.99, 2.8, 4.5, 5.8], "optB88-vdW": [-0.25, 1.07, 1.9, 3.8, 5.2], "RPBE": [-0.3, 1.12, 1.4, 3.4, 4.9], "bonds_at_the_saddle": "C–H 1.67 Å", "log10_prefactor": 13.2}, {"step": "Al* + (Cp)* → Al(Cp)*", "times": "23/2", "rev-vdW-DF2": [0.04, 0.65, 5.8, 7.0, 7.8], "r²SCAN+rVV10": [-0.01, 0.72, 5.1, 6.4, 7.3], "optB88-vdW": [0.07, 0.67, 5.6, 6.8, 7.7], "RPBE": [-0.08, 0.67, 5.6, 6.8, 7.7], "bonds_at_the_saddle": "Al–C 2.47 Å", "log10_prefactor": 12.7}, {"step": "Al(Cp)* → AlCp(g)", "times": "23/2", "rev-vdW-DF2": [1.79, 1.79, -2.1, 1.0, 3.2], "r²SCAN+rVV10": [2.12, 2.12, -5.6, -1.9, 0.7], "optB88-vdW": [1.7, 1.7, -1.2, 1.8, 3.8], "RPBE": [1.19, 1.19, 4.3, 6.3, 7.7], "log10_prefactor": 16.7}]}]}, "competing_reactions": {"fastest_steps_of_each_reactant_and_ligand": {"ZrCpCl3*": [{"step": "ZrCpCl3* → ZrCpCl2* + Cl*", "values": "as above"}, {"step": "ZrCpCl3* + Al(CH3)2* → ZrCpCl2* + Al(CH3)2Cl*", "rev-vdW-DF2": [-0.53, 0.16, 10.2, 10.5, 10.7], "r²SCAN+rVV10": [-0.56, 0.19, 9.9, 10.3, 10.5], "optB88-vdW": [-0.52, 0.12, 10.6, 10.8, 11.0], "RPBE": [-0.59, 0.23, 9.4, 9.9, 10.2], "bonds_at_the_saddle": "Zr–Cl 3.45 Å, Cl–Al 3.01 Å", "log10_prefactor": 11.9}, {"step": "ZrCpCl3* + Al* → ZrCpCl2* + AlCl*", "rev-vdW-DF2": [-0.16, 0.58, 6.7, 7.7, 8.5], "r²SCAN+rVV10": [-0.23, 0.67, 5.7, 7.0, 7.8], "optB88-vdW": [-0.14, 0.58, 6.7, 7.7, 8.5], "RPBE": [-0.41, 0.59, 6.6, 7.7, 8.5], "bonds_at_the_saddle": "Zr–Cl 3.39 Å, Cl–Al 2.74 Å", "log10_prefactor": 12.9}, {"step": "ZrCpCl3* → ZrCpCl3(g)", "rev-vdW-DF2": [1.64, 1.64, 1.7, 4.6, 6.6], "r²SCAN+rVV10": [1.73, 1.73, 0.8, 3.8, 5.9], "optB88-vdW": [1.66, 1.66, 1.5, 4.4, 6.4], "RPBE": [0.15, 0.15, 13.0, 13.1, 13.1], "log10_prefactor": 19.0}], "Al(CH3)3*": [{"step": "Al(CH3)3* → Al(CH3)2* + CH3*", "note": "In DFT further bonds parted beyond its top.", "rev-vdW-DF2": [0.03, 0.03, 12.6, 12.6, 12.7], "r²SCAN+rVV10": [0.13, 0.13, 12.4, 12.4, 12.5], "optB88-vdW": [0.02, 0.02, 12.6, 12.6, 12.7], "RPBE": [-0.11, 0.01, 12.7, 12.7, 12.7], "bonds_at_the_saddle": "Al–C 2.56 Å", "log10_prefactor": 12.9}, {"step": "Al(CH3)3* → Al(CH3)3(g)", "rev-vdW-DF2": [1.23, 1.23, 5.9, 8.0, 9.4], "r²SCAN+rVV10": [1.44, 1.44, 3.6, 6.1, 7.8], "optB88-vdW": [1.17, 1.17, 6.4, 8.4, 9.8], "RPBE": [0.35, 0.35, 13.0, 13.1, 13.1], "log10_prefactor": 18.8}, {"step": "ZrCpCl3* + Al(CH3)3* → ZrCpCl2* + Al(CH3)3Cl*", "note": "Its top isn't a converged saddle, but is held where a learned potential's was.", "rev-vdW-DF2": [0.19, 5.9, 7.1, 7.9], "r²SCAN+rVV10": [0.31, 0.75, 4.6, 6.0, 7.0], "optB88-vdW": [0.08, 0.58, 6.4, 7.5, 8.3], "RPBE": [-0.24, 0.76, 4.5, 5.9, 6.9], "log10_prefactor": 12.6}], "H2*": [{"step": "H2* → H2(g)", "values": "as above"}, {"step": "H2* → 2 H*", "values": "as above"}, {"step": "H2* + Cl* → HCl* + H*", "note": "Its top is the highest of several saddles.", "rev-vdW-DF2": [1.34, 1.49, -5.1, -2.6, -0.8], "r²SCAN+rVV10": [1.38, 1.57, -6.0, -3.3, -1.4], "optB88-vdW": [1.39, 1.57, -6.0, -3.3, -1.4], "RPBE": [1.29, 1.59, -6.3, -3.5, -1.6], "bonds_at_the_saddle": "H–H 1.24 Å, H–Cl 1.44 Å", "log10_prefactor": 10.5}], "(Cp)*": [{"step": "(Cp)* → cyclo[CCHCHCHCH]* + H*", "rev-vdW-DF2": [0.28, 1.22, 1.5, 3.5, 4.9], "r²SCAN+rVV10": [0.3, 1.29, 0.8, 2.9, 4.4], "optB88-vdW": [0.25, 1.32, 0.5, 2.7, 4.2], "RPBE": [0.3, 1.41, -0.5, 1.8, 3.4], "bonds_at_the_saddle": "C–H 1.67 Å", "log10_prefactor": 14.2}], "CH3*": [{"step": "CH3* → CH2* + H*", "values": "as above"}, {"step": "CH3* → CH3(g)", "rev-vdW-DF2": [2.19, 2.19, -6.6, -2.8, -0.2], "r²SCAN+rVV10": [2.03, 2.03, -5.0, -1.5, 1.0], "optB88-vdW": [2.19, 2.19, -6.7, -2.8, -0.2], "RPBE": [1.84, 1.84, -3.0, 0.2, 2.4], "log10_prefactor": 16.4}]}, "the_precursor_alone": {"about": "One dose and purge of the precursor on the clean face at 400 °C, in rev-vdW-DF2's simulation.", "gases_given_off_less_taken_up_per_nm2": {"ZrCpCl3(g)": -3.0, "H2(g)": 2.9, "ZrCl4(g)": 2.1, "AlCp(g)": 0.24, "AlCl(g)": 0.22, "C2H2(g)": 0.17, "AlCl3(g)": 0.08}, "left_on_each_nm2": {"CCHCHCC*": 0.76, "cyclo[CCCHCHCH]*": 0.72, "C*": 0.71, "Zr(cyclo[CCHCHCHCH])*": 0.54, "C2*": 0.4, "Zr(Cp)*": 0.3}, "one_of_its_routes": "ZrCpCl3(g) → 1/4 Zr(Cp)* + 3/4 ZrCl4(g) + 3/4 cyclo[CCCHCHCH]* + 3/4 H2(g)", "steps": [{"step": "ZrCpCl3(g) → ZrCpCl3*", "values": "as above"}, {"step": "ZrCpCl3* → ZrCpCl2* + Cl*", "times": "1/4", "values": "as above"}, {"step": "ZrCpCl3* → Zr(cyclo[CCHCHCHCH])Cl3* + H*", "times": "3/4", "note": "In DFT further bonds parted beyond its top.", "rev-vdW-DF2": [-0.26, 0.88, 4.7, 6.0, 7.0], "r²SCAN+rVV10": [-0.29, 0.9, 4.4, 5.8, 6.8], "optB88-vdW": [-0.23, 0.94, 4.1, 5.5, 6.6], "RPBE": [-0.05, 1.04, 3.0, 4.6, 5.8], "bonds_at_the_saddle": "C–H 1.49 Å", "log10_prefactor": 13.8}, {"step": "Zr(cyclo[CCHCHCHCH])Cl3* → ZrCl3* + cyclo[CCHCHCHCH]*", "times": "3/4", "rev-vdW-DF2": [1.02, 1.48, -1.0, 1.7, 3.6], "r²SCAN+rVV10": [1.18, 1.65, -2.8, 0.3, 2.4], "optB88-vdW": [0.98, 1.39, 0.0, 2.6, 4.4], "RPBE": [0.67, 1.13, 2.7, 4.8, 6.3], "bonds_at_the_saddle": "Zr–C 4.09 Å", "log10_prefactor": 14.7}, {"step": "ZrCpCl2* → ZrCpCl* + Cl*", "times": "1/4", "values": "as above"}, {"step": "ZrCpCl* → Zr(Cp)* + Cl*", "times": "1/4", "values": "as above"}, {"step": "cyclo[CCHCHCHCH]* → cyclo[CCCHCHCH]* + H*", "times": "3/4", "values": "as above"}, {"step": "ZrCl3* + Cl* → ZrCl4*", "times": "3/4", "rev-vdW-DF2": [-0.47, 0.5, 7.4, 8.4, 9.0], "r²SCAN+rVV10": [-0.55, 0.57, 6.6, 7.7, 8.5], "optB88-vdW": [-0.49, 0.46, 7.9, 8.7, 9.3], "RPBE": [-0.35, 0.46, 7.9, 8.7, 9.3], "bonds_at_the_saddle": "Zr–Cl 5.70 Å", "log10_prefactor": 12.8}, {"step": "ZrCl4* → ZrCl4(g)", "times": "3/4", "rev-vdW-DF2": [2.44, 2.44, -7.7, -3.3, -0.3], "r²SCAN+rVV10": [2.6, 2.6, -9.4, -4.8, -1.6], "optB88-vdW": [2.44, 2.44, -7.7, -3.3, -0.3], "RPBE": [1.11, 1.11, 6.5, 8.4, 9.7], "log10_prefactor": 18.1}, {"step": "2 H* → H2*", "times": "3/4", "values": "as above"}, {"step": "H2* → H2(g)", "times": "3/4", "values": "as above"}]}, "by_thermodynamics": {"about": "Each reactant's most favourable overall reaction by itself or with the film, whatever its rate, among the calculated solids and this network's gases, by rev-vdW-DF2's free energy at 300 °C.", "ZrCpCl3": {"reaction": "19/13 ZrAl3(s) + ZrCpCl3(g) → 11/13 Al4C3(s) + AlCl3(s) + 32/13 ZrC(s) + 5/2 H2(g)", "electronic energy, and free energy at 200, 300 and 400 °C with each gas at 1 bar, in eV": {"rev-vdW-DF2": [-2.57, -3.41, -3.46, -3.52], "r²SCAN+rVV10": [-2.83, -3.67, -3.71, -3.77], "optB88-vdW": [-3.34, -4.19, -4.23, -4.29], "RPBE": [0.41, -0.43, -0.48, -0.54]}, "agreement": "The functionals agree on the sign at 300 °C, where they differ by up to 3.75 eV, or 126% of its mean size."}, "Al(CH3)3": {"reaction": "9/13 ZrAl3(s) + Al(CH3)3(g) → 10/13 Al4C3(s) + 9/13 ZrC(s) + 9/2 H2(g)", "electronic energy, and free energy at 200, 300 and 400 °C with each gas at 1 bar, in eV": {"rev-vdW-DF2": [0.05, -2.14, -2.42, -2.72], "r²SCAN+rVV10": [0.12, -2.06, -2.35, -2.65], "optB88-vdW": [-0.24, -2.43, -2.71, -3.01], "RPBE": [1.48, -0.71, -0.99, -1.29]}, "agreement": "The functionals agree on the sign at 300 °C, where they differ by up to 1.72 eV, or 81% of its mean size."}, "H2": "none"}, "decomposition_in_the_gas": {"method": "Single points in Gaussian bases in our DFT code, on PBE0-D3(BJ) structures, for the single steps that a search with the learned potential OrbMol-v2 found likeliest. Saddles have transition-state theory's rates, and bonds that break without one a ceiling, from rejoining at every collision. The rates are for 10 Pa of the vapour in 100 Pa of N2, and are forward ones alone, so less is lost where the products rejoin. Surfaces, chains and routes of several steps aren't counted, and can be far faster. Against 5 measured rates of silanes' and aluminium alkyls' eliminations at high pressure, the rates were off by a mean factor of 18.1 in ωB97M-V, 19.8 in PBE0-D3(BJ) and 86.0 in r²SCAN-D4. As free-energy barriers, in ωB97M-V, 8 differences between them of over 0.2 eV (0.68 on average) were 29% off, and 100% had the right sign. So ωB97M-V missed our pass mark (tenfold, with differences under 50% off and 85% right in sign). No transition metal's rate was checked, nor the slowing at low pressure. These rates aren't in the simulation.", "ZrCpCl3": {"fastest_at_400_°C": "ZrCpCl3 → ZrCl3 + Cp", "log10 of a ceiling on the calculated channels' forward rate per second at 200, 300 and 400 °C": {"ωB97M-V": [-26.3, -18.4, -12.9], "PBE0-D3(BJ)": [-25.7, -17.9, -12.4], "r²SCAN-D4": [-24.3, -16.7, -11.4], "ωB97M(2)": [-27.6, -19.5, -13.8], "CCSD(T)": [-27.1, -19.1, -13.4]}}, "Al(CH3)3": {"fastest_at_400_°C": "Al(CH3)3 → Al(CH3)2 + CH3", "log10 of a ceiling on the calculated channels' forward rate per second at 200, 300 and 400 °C": {"ωB97M-V": [-21.6, -14.8, -9.9], "PBE0-D3(BJ)": [-18.9, -12.6, -8.1], "r²SCAN-D4": [-17.6, -11.4, -7.1], "ωB97M(2)": [-21.1, -14.3, -9.6], "CCSD(T)": [-20.3, -13.7, -9.0]}}, "H2": {"fastest_at_400_°C": "H2 → 2 H", "log10 of a ceiling on the calculated channels' forward rate per second at 200, 300 and 400 °C": {"ωB97M-V": [-39.8, -31.6, -25.8], "PBE0-D3(BJ)": [-38.0, -30.1, -24.5], "r²SCAN-D4": [-39.4, -31.3, -25.6], "ωB97M(2)": [-39.8, -31.6, -25.8], "CCSD(T)": [-40.2, -31.9, -26.1]}}}}, "simulated_growth": {"about": "Simulated every 25 °C. Growth is the metal's atoms a nm² in the last cycle, and counts from 0.15. It's unlimited, as in chemical vapour deposition, if it's over 30 or if a dose of the precursor by itself still deposits over a quarter as much after 200 to 1,900 s of it, on the shared steps, which lack any traps or routes that this cycle's add. That deposit may then still be changing, by tenfold or more. What one reactant deposits otherwise is named at about that share, and etching is a net loss of the metal. Such rates assume an endless supply of gas. Self-limited growth needn't be saturated, since the cycle may clear the residues that stop a reactant by itself. A window is where growth is self-limited, the metal's share of the deposit is within 9 at.% of the film's, the precursor doesn't go on depositing with its residues, and no foreign solid is named. One is named only if it's favoured at the end of every dose (in unlimited growth, of the precursor's), among the elements and the incomplete set of compounds, nearly all binary, that were calculated. The face also has to hold over one atom a nm² of each of its foreign elements, even if only in whole ligands, so a solid may be favoured within a window too. Of several, the one that gains most for each of its atoms is named, though another may be more stable. Where the cycles swing, and no solid passes that test in all of them, one that passes it in over half of them is named. Wherever growth passed those tests as self-limited, up to five cycles were also run with the precursor's dose 100 times as long, and likewise with that of any co-reactant with Al or Zn. The precursor's part of a deposit is its metal, and that co-reactant's is all the rest. Unless that part was then under 4.5 atoms a nm², or under 7.5 times the usual growth, whole runs followed with the dose 10 and 100 times as long, and one that swings gives its mean. A rise from one length to the next is steep if each usual dose's length adds over 0.15 atoms a nm², and over a quarter of the usual growth. Growth doesn't count as self-limited where that part passes 45 atoms a nm² (80 for the precursor on a metal, with a co-reactant of Si or B, or with one of Al or Zn where the precursor alone deposits under 0.15) with or after a steep rise, even if it then levels off. Where the hundredfold dose gave under 45, but over 13.5 and over 22.5 times the usual growth, a dose 1,000 times as long was run too, which counts only if its own rise is steep. All those runs start from the clean face, which a longer dose can poison sooner, so a rise can be missed. The amounts are given up to 400 °C, and not for the further runs. All four functionals put every checked deposition from a halide, a carbonyl or RuO4 too far uphill, by about half of its enthalpy's mean size, so a lack of growth, or etching, may be false even where they agree.", "doubt": "The precursor's carbon has no sink in the model's main runs, so any that stays shuts the face, and limits the growth by assumption. A lack of deposition by the precursor alone, or a window's upper end, is therefore no sign that it's stable. In the other limit, if its carbon can also become graphite with no barrier, which may be too easy, the precursor alone first goes on depositing at 450 °C in rev-vdW-DF2. Only bare C atoms and chains become graphite, so any other fragments can jam the face, and delay that by over 100 K.", "rev-vdW-DF2": {"outcomes": {"50 to 325 °C": "no growth of ZrAl3, with solid ZrC favoured", "350 °C": "no growth of ZrAl3, with solid ZrC favoured; the co-reactant by itself, from the clean face, goes on depositing its own metal", "375 to 400 °C": "no growth of ZrAl3, with solid C favoured; the co-reactant by itself, from the clean face, goes on depositing its own metal", "425 °C": "the cycles deposit an excess of the co-reactant's metal, with solid C favoured; the co-reactant by itself, from the clean face, goes on depositing its own metal", "450 °C": "growth, off the film's composition, with solid C favoured; the co-reactant by itself, from the clean face, goes on depositing its own metal", "475 to 525 °C": "the cycles deposit an excess of the co-reactant's metal, off the film's composition, with solid C favoured; the co-reactant by itself, from the clean face, goes on depositing its own metal", "550 °C": "the cycles deposit an excess of the co-reactant's metal, off the film's composition; the co-reactant by itself, from the clean face, goes on depositing its own metal", "575 to 650 °C": "the cycles deposit an excess of the co-reactant's metal, off the film's composition; a dose converts or removes nearly all of the main solid within reach, so the amounts may depend on that assumed depth; the co-reactant by itself, from the clean face, goes on depositing its own metal"}, "°C": [100, 150, 200, 250, 300, 350, 400], "Zr in a cycle": [0, 0, 0, 0, 0, 0.014, 0.012], "Al in a cycle": [-0.0065, -0.0088, -0.016, 0, -0.0055, 0.04, 0.36], "Zr from the precursor alone, with no sink for its carbon": [0, 0, 0, 0, 0, 0, 0], "Zr from the precursor alone, if its residues can form solids, and its carbon graphite, with no barrier": [0, 0, 0, 0, 0, 0.0063, 0.038], "atoms from Al(CH3)3 alone, in one dose after a long exposure of the clean face": [0, 0, 0, 0, 0.021, 0.37, 3.7], "still_changing_in_the_last_cycle": "300 °C", "where_the_film_loses_almost_only_Al,_which_can't_last": "100 to 200 °C", "C left in broken ligands by its first dose": [0.019, 0.49, 2.1, 5.7, 9.6, 11, 12], "at_400_°C_where_the_cycles_give_no_growth": {"left_on_each_nm2": {"Al*": 10, "Zr(cyclo[CCHCHCHCH])*": 1.8, "Zr(Cp)*": 1.1}, "most_limiting_step": "Zr(cyclo[CCHCHCHCH])* → Zr* + cyclo[CCHCHCHCH]*, in the dose and purge of Al(CH3)3. Its barrier on the bare face is 2.29 eV. Made ten times faster both ways, it raises the growth a few cycles later from 0.012 to 0.12, the most of 36 tried that pile up no residue. Over the last 20 of 200 more cycles the mean growth is 0.12 with that haste, and 0.012 without. It makes a bare adatom, which real growth may not need."}}, "r²SCAN+rVV10": {"outcomes": {"50 to 75 °C": "no growth of ZrAl3, with solid ZrH2 favoured", "100 to 200 °C": "no growth of ZrAl3, with solid ZrC favoured", "225 to 250 °C": "no growth of ZrAl3, with solid C favoured", "275 to 300 °C": "no growth of ZrAl3, with solid C favoured; the co-reactant by itself, from the clean face, goes on depositing its own metal", "325 to 425 °C": "the cycles deposit an excess of the co-reactant's metal, with solid C favoured; the co-reactant by itself, from the clean face, goes on depositing its own metal", "450 to 475 °C": "the cycles deposit an excess of the co-reactant's metal, off the film's composition, with solid C favoured; the co-reactant by itself, from the clean face, goes on depositing its own metal", "500 to 525 °C": "the cycles deposit an excess of the co-reactant's metal, off the film's composition, with solid Al4C3 favoured; the co-reactant by itself, from the clean face, goes on depositing its own metal", "550 to 600 °C": "the cycles deposit an excess of the co-reactant's metal, off the film's composition, with solid C favoured; the co-reactant by itself, from the clean face, goes on depositing its own metal", "625 °C": "the cycles deposit an excess of the co-reactant's metal, off the film's composition; the co-reactant by itself, from the clean face, goes on depositing its own metal", "650 °C": "the cycles deposit an excess of the co-reactant's metal, off the film's composition; a dose converts or removes nearly all of the main solid within reach, so the amounts may depend on that assumed depth; the co-reactant by itself, from the clean face, goes on depositing its own metal"}, "°C": [100, 150, 200, 250, 300, 350, 400], "Zr in a cycle": [0, 0, 0, 0, 0, 0, 0.027], "Al in a cycle": [0, -0.0085, 0, 0, 7.7, 64], "Zr from the precursor alone, with no sink for its carbon": [0, 0, 0, 0, 0, 0, 0], "Zr from the precursor alone, if its residues can form solids, and its carbon graphite, with no barrier": [0, 0, 0, 0, 0.014, 0, 0.0064], "atoms from Al(CH3)3 alone, in one dose after a long exposure of the clean face": [0, 0, 0, 0.04, 0.77, 8.7, 67], "still_changing_in_the_last_cycle": "275 °C", "where_the_film_loses_almost_only_Al,_which_can't_last": "125 to 175 °C", "C left in broken ligands by its first dose": [0, 0.11, 0.99, 2.4, 4.3, 8.9, 11], "at_300_°C_where_the_cycles_give_no_growth": {"left_on_each_nm2": {"Al*": 6.2, "Zr(Cp)*": 3.1, "Al(CH3)*": 0.76, "CHCHC*": 0.085}, "most_limiting_step": "The face is still slowly filling with C, of which the doses remove less than they bring."}}, "optB88-vdW": {"outcomes": {"50 °C": "no growth of ZrAl3, with solid ZrH2 favoured", "75 to 325 °C": "no growth of ZrAl3, with solid ZrC favoured", "350 to 375 °C": "no growth of ZrAl3, with solid C favoured; the co-reactant by itself, from the clean face, goes on depositing its own metal", "400 to 425 °C": "the cycles deposit an excess of the co-reactant's metal, with solid C favoured; the co-reactant by itself, from the clean face, goes on depositing its own metal", "450 °C": "growth, off the film's composition, with solid C favoured; the co-reactant by itself, from the clean face, goes on depositing its own metal", "475 to 525 °C": "the cycles deposit an excess of the co-reactant's metal, off the film's composition, with solid C favoured; the co-reactant by itself, from the clean face, goes on depositing its own metal", "550 °C": "the cycles deposit an excess of the co-reactant's metal, off the film's composition, with solid C favoured; a dose converts or removes nearly all of the main solid within reach, so the amounts may depend on that assumed depth; the co-reactant by itself, from the clean face, goes on depositing its own metal", "575 to 650 °C": "the cycles deposit an excess of the co-reactant's metal, off the film's composition; a dose converts or removes nearly all of the main solid within reach, so the amounts may depend on that assumed depth; the co-reactant by itself, from the clean face, goes on depositing its own metal"}, "°C": [100, 150, 200, 250, 300, 350, 400], "Zr in a cycle": [0, 0, 0, -0.009, 0, 0, 0.021], "Al in a cycle": [-0.018, -0.025, -0.045, -0.026, 0, 0, 1.4], "Zr from the precursor alone, with no sink for its carbon": [0, 0, 0, 0, 0, 0, 0], "Zr from the precursor alone, if its residues can form solids, and its carbon graphite, with no barrier": [0, 0, 0, 0, 0, 0, 0.034], "atoms from Al(CH3)3 alone, in one dose after a long exposure of the clean face": [0, -0.018, -0.0053, 0.018, 0, 0.28, 2.9], "still_changing_in_the_last_cycle": "175, 225 to 275 and 375 °C", "where_the_film_loses_almost_only_Al,_which_can't_last": "50 to 150 and 200 °C", "C left in broken ligands by its first dose": [0.0056, 0.2, 1.1, 4.4, 8.4, 9.5, 9.3], "at_375_°C_where_the_cycles_give_no_growth": {"left_on_each_nm2": {"Al*": 12, "Zr(Cp)*": 2.1, "Zr(cyclo[CCHCHCHCH])*": 0.79}, "most_limiting_step": "Zr(cyclo[CCHCHCHCH])* → Zr* + cyclo[CCHCHCHCH]*, in the dose and purge of Al(CH3)3. Its barrier on the bare face is 2.25 eV. Made ten times faster both ways, it raises the growth a few cycles later from 0.004 to 0.039, the most of 31 tried that pile up no residue. Over the last 20 of 200 more cycles the mean growth is 0.039 with that haste, and 0.004 without. It makes a bare adatom, which real growth may not need."}}, "RPBE": {"outcomes": {"50 °C": "no growth of ZrAl3", "75 to 250 °C": "no growth of ZrAl3, with solid ZrC favoured", "275 °C": "no growth of ZrAl3, with solid C favoured", "300 to 325 °C": "no growth of ZrAl3, with solid C favoured; the co-reactant by itself, from the clean face, goes on depositing its own metal", "350 to 425 °C": "the cycles deposit an excess of the co-reactant's metal, with solid C favoured; the co-reactant by itself, from the clean face, goes on depositing its own metal", "450 to 475 °C": "the cycles deposit an excess of the co-reactant's metal, with solid Al4C3 favoured; the co-reactant by itself, from the clean face, goes on depositing its own metal", "500 °C": "the cycles deposit an excess of the co-reactant's metal, off the film's composition, with solid Al4C3 favoured; the co-reactant by itself, from the clean face, goes on depositing its own metal", "525 to 650 °C": "the cycles deposit an excess of the co-reactant's metal, off the film's composition; the co-reactant by itself, from the clean face, goes on depositing its own metal"}, "°C": [100, 150, 200, 250, 300, 350, 400], "Zr in a cycle": [0, 0, 0, 0, 0, 0, 0], "Al in a cycle": [-0.0067, -0.0083, 0, 0.071, 0.26, 3.3, 28], "Zr from the precursor alone, with no sink for its carbon": [0, 0, 0, 0, 0, 0, 0.0052], "Zr from the precursor alone, if its residues can form solids, and its carbon graphite, with no barrier": [0, 0, 0, 0, 0, 0, 0.0059], "atoms from Al(CH3)3 alone, in one dose after a long exposure of the clean face": [0, 0, -0.019, 0, 0.28, 3.3, 3.2], "still_changing_in_the_last_cycle": "200 and 300 to 325 °C", "where_the_film_loses_almost_only_Al,_which_can't_last": "100 to 175 °C", "C left in broken ligands by its first dose": [0, 0, 0, 0, 0, 0.028, 0.19], "at_325_°C_where_the_cycles_give_no_growth": {"left_on_each_nm2": {"Al*": 12, "Zr(Cp)*": 2.1}, "most_limiting_step": "The face is still slowly filling with C, of which the doses remove less than they bring."}}, "rev-vdW-DF2, if every adsorbate crowds every other": {"50 °C": "no growth of ZrAl3", "75 to 300 °C": "no growth of ZrAl3, with solid ZrC favoured", "325 to 350 °C": "no growth of ZrAl3, with solid C favoured", "375 °C": "no growth of ZrAl3, with solid C favoured; the co-reactant by itself, from the clean face, goes on depositing its own metal", "400 to 450 °C": "the cycles deposit an excess of the co-reactant's metal, with solid C favoured; the co-reactant by itself, from the clean face, goes on depositing its own metal", "475 °C": "growth, off the film's composition, with solid C favoured; the co-reactant by itself, from the clean face, goes on depositing its own metal", "500 to 525 °C": "the cycles deposit an excess of the co-reactant's metal, off the film's composition, with solid C favoured; the co-reactant by itself, from the clean face, goes on depositing its own metal", "550 °C": "the cycles deposit an excess of the co-reactant's metal, off the film's composition; the co-reactant by itself, from the clean face, goes on depositing its own metal", "575 °C": "the cycles deposit an excess of the co-reactant's metal, off the film's composition; a dose converts or removes nearly all of the main solid within reach, so the amounts may depend on that assumed depth; the precursor by itself deposits more if its residues can form ZrC", "600 °C": "growth; a dose converts or removes nearly all of the main solid within reach, so the amounts may depend on that assumed depth; the deposit rises steeply with a longer dose of ZrCpCl3, to several layers; the precursor by itself deposits more if its residues can form ZrC", "625 °C": "the cycles deposit an excess of the co-reactant's metal, off the film's composition; a dose converts or removes nearly all of the main solid within reach, so the amounts may depend on that assumed depth; the precursor by itself deposits more if its residues can form ZrC", "650 °C": "the cycles deposit an excess of the co-reactant's metal, off the film's composition; a dose converts or removes nearly all of the main solid within reach, so the amounts may depend on that assumed depth; the co-reactant by itself, from the clean face, goes on depositing its own metal; the precursor by itself deposits more if its residues can form ZrC"}, "rev-vdW-DF2, if a metal atom can join or leave the film with one halogen, as at a kink": {"50 to 325 °C": "no growth of ZrAl3, with solid ZrC favoured", "350 °C": "no growth of ZrAl3, with solid ZrC favoured; the co-reactant by itself, from the clean face, goes on depositing its own metal", "375 °C": "growth, with solid ZrC favoured; the co-reactant by itself, from the clean face, goes on depositing its own metal", "400 °C": "growth, with solid C favoured; the co-reactant by itself, from the clean face, goes on depositing its own metal", "425 °C": "the cycles deposit an excess of the co-reactant's metal, with solid C favoured; the co-reactant by itself, from the clean face, goes on depositing its own metal", "450 °C": "growth, off the film's composition, with solid C favoured; the co-reactant by itself, from the clean face, goes on depositing its own metal", "475 to 525 °C": "the cycles deposit an excess of the co-reactant's metal, off the film's composition, with solid C favoured; the co-reactant by itself, from the clean face, goes on depositing its own metal", "550 to 650 °C": "the cycles deposit an excess of the co-reactant's metal, off the film's composition; a dose converts or removes nearly all of the main solid within reach, so the amounts may depend on that assumed depth; the co-reactant by itself, from the clean face, goes on depositing its own metal"}}, "one_simulated_cycle": {"about": "Cycle 100 of rev-vdW-DF2's simulation at 400 °C, on each nm². Only the largest amounts are given.", "doses": [{"dose": "ZrCpCl3", "gases_given_off_less_taken_up": {"H2(g)": 0.17, "AlCl(g)": 0.037, "ZrCpCl3(g)": -0.012}, "left_after_its_purge": {"Al*": 10, "Zr(cyclo[CCHCHCHCH])*": 2.1, "Zr(Cp)*": 0.81}, "change_in_solids": {"Al(s)": -0.042}}, {"dose": "Al(CH3)3", "gases_given_off_less_taken_up": {"Al(CH3)3(g)": -16, "AlH(CH3)2(g)": 15, "CH3(g)": 11, "C2H2(g)": 1.3, "H2(g)": 0.048}, "left_after_its_purge": {"Al*": 10, "Zr(cyclo[CCHCHCHCH])*": 2.7, "CCHCHCC*": 0.5, "Zr(Cp)*": 0.27, "C*": 0.26, "C2*": 0.18}, "change_in_solids": {"Al(s)": 0.6}}, {"dose": "H2", "gases_given_off_less_taken_up": {"H2(g)": -1.6, "C2H2(g)": 1.2, "AlCp(g)": 0.24, "CH3(g)": 0.008}, "left_after_its_purge": {"Al*": 10, "Zr(cyclo[CCHCHCHCH])*": 1.8, "Zr(Cp)*": 1.1}, "change_in_solids": {"Al(s)": -0.23}}]}, "simulated_window_up_to_400_°C": {"rev-vdW-DF2": "none", "r²SCAN+rVV10": "none", "optB88-vdW": "none", "RPBE": "none", "agreement": "No functional has one.", "rev-vdW-DF2, if every adsorbate crowds every other": "none", "rev-vdW-DF2, if a metal atom can join or leave the film with one halogen, as at a kink": "none"}}